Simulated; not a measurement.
{"title": "an adsorbed CuI taking I from the terrace, and leaving as CuI₂, on Cu(100) with 1 I on the cell's terrace", "sort": "a metal adatom's uptake of a ligand, and its desorption", "process": "chemical etching, by neutral molecules or atoms in a vacuum, with no ions, light or solvent", "equation": "*CuI + *I → CuI₂(g)", "notation": "A star marks an atom or group that is bound to the metal, and (g) one molecule in the gas. The adatom is written with every ligand that touches it, whether or not that also touches the terrace.", "surface": "Cu(100), with one Cu adatom as *CuI, and 1 further I on the terrace in each cell (1.0 per nm²). A learned potential relaxed 168 arrangements, and DFT 2 of the lowest that have just those ligands on the adatom, a further I near it and a whole terrace. The lowest that kept those ligands and the terrace in DFT is used, and another form may be lower.", "series": [{"series": "A metal's adatom takes a ligand from the terrace and desorbs (the element that it takes: I; the atoms of that element that it already has: 1; its other ligands, which are O atoms: 0; the atoms of that element on the cell's terrace: 1)", "what_changes": "the metal and its face", "here": "Cu on Cu(100)"}, {"series": "A metal's adatom takes a ligand from the terrace and desorbs (the metal and its face: Cu on Cu(100); the atoms of that element that it already has: 1; its other ligands, which are O atoms: 0; the atoms of that element on the cell's terrace: 1)", "what_changes": "the element that it takes", "here": "I"}, {"series": "A metal's adatom takes a ligand from the terrace and desorbs (the metal and its face: Cu on Cu(100); the element that it takes: I; its other ligands, which are O atoms: 0; the atoms of that element on the cell's terrace: 1)", "what_changes": "the atoms of that element that it already has", "here": 1}, {"series": "A metal's adatom takes a ligand from the terrace and desorbs (the metal and its face: Cu on Cu(100); the element that it takes: I; the atoms of that element that it already has: 1; its other ligands, which are O atoms: 0)", "what_changes": "the atoms of that element on the cell's terrace", "here": 1}], "method": {"slab": "The slab was cut from the bulk crystal, with 4 atomic layers. The lowest 2 are held at the bulk's places. For this record DFT relaxed all but the 32 held atoms of the slab's 67 (Cu₆₅I₂), in a periodic cell of 10.07 by 10.07 Å at 90° (1.01 nm²) that is 20 Å high.", "dft": "Plane-wave PAW DFT, with a cutoff of 510 eV (around which the plane waves fade out), a 4×4 mesh of k-points shifted from Γ by 0.5 and 0.5 of a step, Gaussian smearing of 0.2 eV and a dipole correction. Each gas is one molecule in a box, at the same cutoff. Structures were converged on r²SCAN+rVV10's own forces, to 0.03 eV/Å unless a doubt says otherwise, by our optimiser, in which a learned potential only chooses the next point. Each energy is then a single point with a search for lower electronic states, magnetic ones included. The values in rev-vdW-DF2 and RPBE are such single points on r²SCAN+rVV10's structures, and not those methods' own minima or saddles. RPBE has no dispersion term, so can put a state that dispersion binds, as it does a large adsorbed molecule, far too high.", "search": "Paths were searched with the potential PET-MAD (PET-MAD-S 1.6, learned from r²SCAN without spin), with D3(BJ) added. From 2 choices of reacting atoms it relaxed 98 poses with the bonds half made, tried to climb from 4 of them to saddles, and drove the bonds from 10 other starts, and found 12 paths, repeats included. The choices were of these sorts: with I pulled along the terrace; with I pulled off the terrace. 4 of the lowest paths were then tried in DFT. Each saddle has a negative curvature in DFT, and was followed down on both sides. A lower path, or another reaction altogether, may exist. Beside those counts, a second search from 23 new starts, with another learned potential, offered DFT one further path. The path from those searches leaves out a move of over 1 Å on the terrace. So a learned potential tried 62 hops, turns and uptakes, in search of a whole route, with any minima that the terrace's symmetry or an exchange of like atoms relates taken as one. DFT sized 3 routes, by a few steps of relaxation at new minima, and across the proposed modes of new saddles. The record gives the best that DFT then followed, with each saddle converged and followed down on both sides. ", "zero_point_terms": "They are harmonic, from the vibrations of 9 atoms at and around the reacting bonds, with all the others held.", "warnings": "The optimiser's points go through the program's interface for dynamics, which can warn of a trajectory's energy whenever the search jumps to an unrelated structure. A real change of electronic state at a given structure shows against its single point, and is then listed as a doubt."}, "known_errors": ["This sort of step hasn't been checked against measurements. In a related check of 14 measured bonds of H, O, Cl and I atoms to metals, r²SCAN+rVV10 overbound by a mean 12% (28% in the four with a halogen), where RPBE erred by 5%.", "In 25 such steps whose site and path were searched again, from other seeds and harder, the barrier moved by a mean 0.09 eV (16%). It fell by 0.1 to 0.2 eV in four, and rose by 0.1 to 0.5 eV in six. ", "Energies are electronic ones, extrapolated to no smearing, with no zero-point, thermal or entropy terms and no spin–orbit coupling. They hold for this slab and coverage, and the slab's size wasn't varied for this case.", "The adatom stands for one that a step edge, an ion or earlier etching has supplied, and the cost of making it isn't included. Real metals often etch through a thicker reacted layer, or as dimers and trimers, which weren't calculated."], "doubts": ["The leaving molecule has an open shell, for which semilocal DFT without spin–orbit coupling is less sure. That bears only on the energies to the gas."], "reacting_bonds": {"mechanism_searched": "The adatom binds one more I, which may also stay bound to the terrace. The path ends at the adsorbed CuI₂, if that has a minimum, and the desorption is then given only as an energy.", "bonds_to_form": ["Cu65–I67"], "bonds_free_to_break_or_stay": ["Cu57–I67", "Cu60–I67", "Cu61–I67", "Cu64–I67"]}, "outcome": "One saddle was found on the path. The step's largest rise is from the surface before the step to the products apart. The barrier's saddle is that of the approach across the terrace, with the new bond's atoms still 3.9 Å apart. At the path's end the new ligand is on 3 terrace atoms.", "values": [{"quantity": "barrier", "definition": "The energy of the saddle less that of the surface before the step.", "eV": {"r²SCAN+rVV10": 0.22, "rev-vdW-DF2": 0.18, "RPBE": 0.15}, "agreement": "The slab's 2 methods with dispersion span 0.04 eV, or 18% of r²SCAN+rVV10's value.", "zero_point_term_to_add_eV": {"r²SCAN+rVV10": 0.0}}, {"quantity": "reverse barrier", "definition": "The energy of the saddle less that of the path's end.", "eV": {"r²SCAN+rVV10": 0.15, "rev-vdW-DF2": 0.11, "RPBE": 0.07}, "agreement": "The slab's 2 methods with dispersion span 0.04 eV, or 27% of r²SCAN+rVV10's value.", "zero_point_term_to_add_eV": {"r²SCAN+rVV10": 0.0}}, {"quantity": "largest rise", "definition": "Each method's own largest rise from one state to a later one, between the reactants and the products, among the states that it calculated. In r²SCAN+rVV10 it's from the surface before the step to the products apart.", "eV": {"r²SCAN+rVV10": 4.5, "rev-vdW-DF2": 3.77, "RPBE": 2.39}, "agreement": "The slab's 2 methods with dispersion span 0.73 eV, or 16% of r²SCAN+rVV10's value.", "zero_point_term_to_add_eV": {"r²SCAN+rVV10": -0.01}}, {"quantity": "reaction energy", "definition": "The energy of the products apart less that of the surface before the step. It's negative where the step releases energy. The surface after was relaxed from an earlier path's end, and may not be in its lowest form.", "eV": {"r²SCAN+rVV10": 4.5, "rev-vdW-DF2": 3.77, "RPBE": 2.39}, "agreement": "The slab's 2 methods with dispersion agree on the sign, and span 0.73 eV, or 16% of r²SCAN+rVV10's value. RPBE, without dispersion, has the same sign as r²SCAN+rVV10.", "zero_point_term_to_add_eV": {"r²SCAN+rVV10": -0.01}}, {"quantity": "reaction energy before anything leaves", "definition": "The energy of the path's end less that of the surface before the step. The path's end may not be the adsorbed product's lowest form.", "eV": {"r²SCAN+rVV10": 0.07, "rev-vdW-DF2": 0.07, "RPBE": 0.08}, "agreement": "The slab's 2 methods with dispersion agree on the sign, and span 0.00 eV. RPBE, without dispersion, has the same sign as r²SCAN+rVV10.", "zero_point_term_to_add_eV": {"r²SCAN+rVV10": 0.0}}, {"quantity": "desorption energy of what leaves", "definition": "The energy of the products apart less that of the path's end. It includes the surface's relaxation afterwards, and no barrier to it was searched for. The path's end may not be the adsorbed product's lowest form.", "eV": {"r²SCAN+rVV10": 4.43, "rev-vdW-DF2": 3.7, "RPBE": 2.3}, "agreement": "The slab's 2 methods with dispersion agree on the sign, and span 0.73 eV, or 16% of r²SCAN+rVV10's value. RPBE, without dispersion, has the same sign as r²SCAN+rVV10.", "zero_point_term_to_add_eV": {"r²SCAN+rVV10": -0.01}}], "rate_constants": {"about": "log₁₀ of rates in s⁻¹ over one saddle at one site, by harmonic transition-state theory. Each takes its method's energies, and r²SCAN+rVV10's quantum vibrations of the atoms that the zero-point terms cover, with those under 50 cm⁻¹ raised to that. The spread is that of the methods with dispersion. It isn't the whole error, since tunnelling, other paths, anharmonic motion and the other atoms' entropy are left out. None is given where a barrier is too low for the theory, or from a molecule that the method binds by under 3kT. They haven't been checked against measurements, and aren't rates of growth or etching.", "tables": [{"of": "From the surface before the step over the saddle. The products lie above this saddle, so the whole step can be far slower.", "rates": [{"celsius": 25, "log10_per_second": {"r²SCAN+rVV10": 8.5, "rev-vdW-DF2": 9.1, "RPBE": 9.6}, "spread_in_decades": 0.6}, {"celsius": 250, "log10_per_second": {"r²SCAN+rVV10": 10.0, "rev-vdW-DF2": 10.4, "RPBE": 10.7}, "spread_in_decades": 0.4}, {"celsius": 600, "log10_per_second": {"r²SCAN+rVV10": 10.9, "rev-vdW-DF2": 11.1, "RPBE": 11.3}, "spread_in_decades": 0.2}]}, {"of": "Backwards from the path's end over the saddle.", "rates": [{"celsius": 25, "log10_per_second": {"r²SCAN+rVV10": 9.7, "rev-vdW-DF2": 10.4, "RPBE": 11.1}, "spread_in_decades": 0.7}, {"celsius": 250, "log10_per_second": {"r²SCAN+rVV10": 10.8, "rev-vdW-DF2": 11.2, "RPBE": 11.6}, "spread_in_decades": 0.4}, {"celsius": 600, "log10_per_second": {"r²SCAN+rVV10": 11.4, "rev-vdW-DF2": 11.6, "RPBE": 11.8}, "spread_in_decades": 0.2}]}]}, "notes": ["A separate search found no form of the adsorbed product that lies more than 0.05 eV below the path's end in r²SCAN+rVV10.", "rev-vdW-DF2's values are less sure, since the program warned of the leaving gas (fractionally occupied shell)."], "states": {"about": "All of these are r²SCAN+rVV10's, unless a key names another method. An atom's number is its place in the cell, and a bonded neighbour is any atom within about 1.3 times the sum of the covalent radii, which at a saddle can be a mere contact. Energies count from the surface before the step, with any arriving gas far away. An imaginary wavenumber is from DFT's curvature along a direction that the optimiser's model gave, so its size is a lower limit. Atoms' moments are Hirshfeld's. Where a molecule has no bound empty level, its LUMO is a state of its box. A d band's centre is taken from 10 eV below the Fermi level to 5 eV above. The dipole is the whole cell's, and is positive where its positive end is on top.", "in_order": [{"state": "the surface before the step", "is": "a minimum", "energy_eV": 0.0, "lengths_Å": {"Cu65–I67": 5.05, "Cu57–I67": 2.7, "Cu60–I67": 2.72, "Cu61–I67": 2.7, "Cu64–I67": 2.72}, "bonded_neighbours_Å": {"Cu57": "8 Cu at 2.47 to 2.59, I67 2.70", "Cu60": "8 Cu at 2.47 to 2.59, I67 2.72", "Cu61": "8 Cu at 2.47 to 2.59, I67 2.70", "Cu64": "8 Cu at 2.47 to 2.58, I67 2.72", "Cu65": "Cu56 2.38, Cu52 2.38, Cu49 2.41, Cu53 2.41, I66 2.70", "I67": "Cu57 2.70, Cu61 2.70, Cu60 2.72, Cu64 2.72"}, "bader_charges_e": {"Cu57": 0.08, "Cu60": 0.07, "Cu61": 0.08, "Cu64": 0.07, "Cu65": 0.07, "I67": -0.33}, "work_function_eV": 4.42, "d_band_centres_from_the_fermi_level_eV": {"Cu57": -2.69, "Cu60": -2.72, "Cu61": -2.69, "Cu64": -2.71, "Cu65": -2.45}, "dipole_e_Å": 0.12}, {"state": "the path's start", "is": "a minimum", "energy_eV": 0.0, "lengths_Å": {"Cu65–I67": 5.05, "Cu57–I67": 2.7, "Cu60–I67": 2.72, "Cu61–I67": 2.7, "Cu64–I67": 2.72}}, {"state": "the saddle", "is": "a saddle", "energy_eV": 0.22, "lengths_Å": {"Cu65–I67": 3.91, "Cu57–I67": 3.6, "Cu60–I67": 3.59, "Cu61–I67": 2.58, "Cu64–I67": 2.58}, "angles_deg": {"Cu57–I67–Cu65": 125, "Cu60–I67–Cu65": 124, "Cu61–I67–Cu65": 81, "Cu64–I67–Cu65": 80}, "imaginary_wavenumber_per_cm": 30, "bonded_neighbours_Å": {"Cu57": "8 Cu at 2.47 to 2.55", "Cu60": "8 Cu at 2.46 to 2.53", "Cu61": "8 Cu at 2.49 to 2.63, I67 2.58", "Cu64": "8 Cu at 2.48 to 2.63, I67 2.58", "Cu65": "Cu56 2.38, Cu52 2.39, Cu53 2.42, Cu49 2.42, I66 2.71", "I67": "Cu64 2.58, Cu61 2.58"}, "bader_charges_e": {"Cu57": 0.02, "Cu60": 0.01, "Cu61": 0.09, "Cu64": 0.09, "Cu65": 0.09, "I67": -0.36}, "work_function_eV": 4.57, "dipole_e_Å": 0.03}, {"state": "the path's end", "is": "a minimum", "energy_eV": 0.07, "lengths_Å": {"Cu65–I67": 2.75, "Cu57–I67": 4.34, "Cu60–I67": 4.43, "Cu61–I67": 2.67, "Cu64–I67": 2.82}, "bonded_neighbours_Å": {"Cu57": "8 Cu at 2.47 to 2.52", "Cu60": "8 Cu at 2.47 to 2.52", "Cu61": "8 Cu at 2.47 to 2.57, I67 2.67", "Cu64": "8 Cu at 2.48 to 2.57, I67 2.82", "Cu65": "Cu52 2.38, Cu56 2.41, Cu49 2.41, Cu53 2.47, I67 2.75, I66 2.75", "I67": "Cu61 2.67, Cu65 2.75, Cu64 2.82, Cu49 2.89"}, "bader_charges_e": {"Cu57": -0.02, "Cu60": -0.03, "Cu61": 0.07, "Cu64": 0.07, "Cu65": 0.14, "I67": -0.33}, "work_function_eV": 4.46, "dipole_e_Å": 0.1, "other_bonds_since_the_reactants": "Cu49–I67 formed"}, {"state": "the surface after the step", "is": "a minimum", "bonded_neighbours_Å": {"Cu57": "8 Cu at 2.49 to 2.52", "Cu60": "8 Cu at 2.49 to 2.52", "Cu61": "8 Cu at 2.49 to 2.52", "Cu64": "8 Cu at 2.49 to 2.52"}, "bader_charges_e": {"Cu57": -0.02, "Cu60": -0.02, "Cu61": -0.02, "Cu64": -0.02}, "work_function_eV": 4.66, "dipole_e_Å": 0.01}, {"state": "the leaving gas", "is": "a molecule of CuI₂", "lengths_Å": {"Cu65–I67": 2.35}, "bonded_neighbours_Å": {"Cu65": "I66 2.35, I67 2.35", "I67": "Cu65 2.35"}, "bader_charges_e": {"Cu65": 0.49, "I67": -0.25}, "moments_muB": {"molecule": 1.0, "I66": 0.34, "I67": 0.34, "Cu65": 0.33}, "homo_lumo_gap_eV": {"r²SCAN+rVV10": 0.25}}]}, "structures": {"about": "Positions in Å of the reacting groups and the atoms that hold them, with the vacuum along +z. The minima and saddles are r²SCAN+rVV10's. The slab is periodic in its plane, so two bonded atoms may be printed a cell apart.", "the path's start": "Cu49 5.05 5.05 11.34; Cu51 5.01 -0.02 11.38; Cu52 4.99 2.52 11.30; Cu53 7.54 5.05 11.34; Cu55 7.58 -0.02 11.38; Cu56 7.60 2.52 11.30; Cu57 -0.03 5.07 11.37; Cu60 0.00 2.48 11.35; Cu61 2.55 5.06 11.37; Cu64 2.52 2.48 11.35; Cu65 6.29 3.70 12.90; I66 6.32 1.08 13.58; I67 1.25 3.80 13.37", "the saddle": "Cu49 5.07 5.06 11.35; Cu51 5.00 -0.02 11.38; Cu52 5.01 2.51 11.30; Cu53 7.55 5.05 11.35; Cu55 7.58 -0.02 11.38; Cu56 7.61 2.52 11.31; Cu57 -0.03 5.04 11.32; Cu60 0.00 2.51 11.30; Cu61 2.52 5.10 11.39; Cu64 2.50 2.46 11.37; Cu65 6.31 3.70 12.92; I66 6.26 1.06 13.56; I67 2.45 3.77 13.60", "the path's end": "Cu49 5.04 5.08 11.35; Cu51 5.03 -0.03 11.38; Cu52 4.99 2.47 11.27; Cu53 7.54 5.03 11.36; Cu55 7.60 -0.04 11.37; Cu56 7.60 2.52 11.35; Cu57 -0.04 5.03 11.31; Cu60 0.01 2.52 11.30; Cu61 2.47 5.09 11.37; Cu64 2.49 2.51 11.38; Cu65 6.19 3.67 12.93; I66 6.48 1.01 13.55; I67 3.53 3.97 13.55"}, "run_times": ["search for an adatom's site with the learned potential PET-MAD and D3(BJ), 2 runs (67 atoms): 173 to 331 s each on 16 vCPUs (AMD EPYC).", "r²SCAN+rVV10 relaxation, with the learned potential PET-MAD choosing the steps, 8 runs (64 to 67 atoms): 89 to 329 s each on 16 vCPUs (AMD EPYC, AMD EPYC 9755, Intel Xeon, Intel Xeon 6975P-C).", "r²SCAN+rVV10 single point, with a search for lower electronic states, 12 runs (64 to 67 atoms): 445 to 1,426 s each on 16 vCPUs (AMD EPYC, AMD EPYC 9755, Intel Xeon).", "r²SCAN+rVV10 relaxations of a molecule in the DFT code, from several shapes and spins (3 atoms): 856 s on 8 vCPUs (AMD EPYC).", "search for the step's paths with the learned potential PET-MAD and D3(BJ) (67 atoms): 286 s on 16 vCPUs (Intel Xeon).", "starts for a second search with the learned potential PET-MAD and D3(BJ) (67 atoms): 222 s on 8 vCPUs (AMD EPYC).", "searches for saddles and their ends with a learned potential, and not DFT, 6 runs (67 atoms): 2 to 46 s each on one shared H100.", "single points on a second search's paths with the learned potential PET-MAD and D3(BJ) (67 atoms): 21 s on 4 vCPUs (Intel Xeon).", "r²SCAN+rVV10 search for saddles and their ends in the DFT code, with the learned potential PET-MAD choosing the steps, 2 runs (67 atoms): 1,421 to 4,393 s each on 16 vCPUs (AMD EPYC 9755, Intel Xeon).", "r²SCAN+rVV10 relaxation of a molecule in the DFT code, with the learned potential PET-MAD choosing the steps, 2 runs (3 atoms): 140 to 348 s each on 8 vCPUs (AMD EPYC, Intel Xeon).", "r²SCAN+rVV10 single point of a molecule in the DFT code, with a search for lower electronic states, 2 runs (3 atoms): 117 to 229 s each on 8 vCPUs (AMD EPYC, AMD EPYC 9755).", "rev-vdW-DF2 single point of a molecule in the DFT code, with a search for lower electronic states (3 atoms): 72 s on 8 vCPUs (AMD EPYC).", "RPBE single point of a molecule in the DFT code, with a search for lower electronic states (3 atoms): 52 s on 8 vCPUs (AMD EPYC).", "rev-vdW-DF2 single point, with a search for lower electronic states, 2 runs (67 atoms): 219 to 257 s each on 16 vCPUs (AMD EPYC).", "RPBE single point, with a search for lower electronic states, 2 runs (67 atoms): 308 to 311 s each on 16 vCPUs (AMD EPYC, Intel Xeon).", "rev-vdW-DF2 single points on 3 structures in the DFT code, with a search for lower electronic states (67 atoms): 835 s on 16 vCPUs (AMD EPYC).", "RPBE single points on 3 structures in the DFT code, with a search for lower electronic states (67 atoms): 1,524 s on 16 vCPUs (Intel Xeon).", "r²SCAN+rVV10 force constants by finite differences in the DFT code, 6 runs (64 to 67 atoms): 1,051 to 3,285 s each on 16 vCPUs (AMD EPYC, AMD EPYC 9755, Intel Xeon).", "r²SCAN+rVV10 force constants by finite differences in the DFT code (3 atoms): 309 s on 8 vCPUs (AMD EPYC).", "relaxations with a learned potential, and not DFT (67 atoms): 1 s on one shared H100.", "r²SCAN+rVV10 rough relaxation of a proposed saddle across its mode in the DFT code, with the learned potential PET-MAD choosing the steps, 4 runs (67 atoms): 136 to 187 s each on 16 vCPUs (AMD EPYC 9755, Intel Xeon, Intel Xeon 6975P-C).", "r²SCAN+rVV10 rough relaxation of a proposed minimum in the DFT code, with the learned potential PET-MAD choosing the steps (67 atoms): 165 s on 16 vCPUs (AMD EPYC 9755).", "rev-vdW-DF2 single points on 2 structures in the DFT code, with a search for lower electronic states (67 atoms): 929 s on 16 vCPUs (AMD EPYC 9755).", "RPBE single points on 2 structures in the DFT code, with a search for lower electronic states (67 atoms): 792 s on 16 vCPUs (Intel Xeon 6975P-C)."]}